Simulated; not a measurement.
{"formula": "BaMoO4", "space_group": "I4_1/a", "property": "the elastic constants, and the bulk, shear and Young's moduli", "method": {"name": "small strains, starting from the crystal as relaxed in LAK", "program": "VASP 6.6.1", "run_in": "LAK", "as_run": ["VASP strained the relaxed crystal, in LAK."], "in_general": "The cell is strained slightly along each independent direction, its atoms are relaxed, and the elastic constants are read from the stresses, in the ground state's own method and magnetic order. The moduli are Hill's means for a dense polycrystal at 0 K. They say how a perfect crystal gives at first, and nothing of when it yields or breaks. Our DFT code, VASP or ABINIT gives the forces and stresses, and our own scripts fit the constants to them. Outside our DFT code they also relax the atoms, and they correct VASP's stress for its cutoff."}, "notes": ["VASP strained the relaxed crystal, in LAK."], "structure": {"origin_choice": 2, "cell": {"a": 5.646, "c": 12.831}, "sites": [["Ba", "4a", 0, 0.25, 0.125], ["Mo", "4b", 0, 0.25, 0.625], ["O", "16f", 0.1207, 0.0184, 0.7023]], "relaxed_in": "LAK", "starting_structure": "a measured one from the Crystallography Open Database"}, "values": {"bulk_modulus_in_GPa": 68, "shear_modulus_in_GPa": 27, "Young's_modulus_in_GPa": 71}, "notes_on_the_results": {"notes": ["Elastic constants in GPa (atoms relaxed under strains of about 1%, x along a and y in the plane of a and b): C₁₁ = 102, C₁₂ = 60.3, C₁₃ = 49.3, C₃₃ = 91.1, C₄₄ = 30.2, C₆₆ = 36.2, C₁₆ = −11.4.", "A polycrystal, by Hill's mean: bulk modulus 67.8 GPa, shear modulus 26.9 GPa, Young's modulus 71.2 GPa, Poisson's ratio 0.32."]}, "run_times": {"this_calculation": ["The learned potential PET-OMat, finite-difference Hessian to precondition DFT's relaxation, 5 runs (12 atoms): 9 to 11 s each on 4 vCPUs (Intel Xeon), summing to 51 s.", "VASP, LAK relaxation in a fixed cell for the elastic constants, 5 runs (12 atoms, 5×5×5 k-mesh): from 2.4 min (2 steps) to 8.9 min (6 steps) on 16 vCPUs, summing to 32 min.", "Together these used 8.6 vCPU-hours."]}}